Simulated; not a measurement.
{"formula": "LaTiAs", "space_group": "P4/nmm", "property": "a calculation that gave no result", "of": {"calculation": "magnetocrystalline anisotropy", "settings": {"functional": "r2SCAN", "self-consistent": false}}, "method": {"name": "magnetocrystalline anisotropy, for the crystal as relaxed in r²SCAN", "program": "dft"}, "notes": ["The remaining notes are on the crystal's structure and ground state.", "r²SCAN can give a metal moments that are too large, or that the real one lacks, and can choose the wrong order."], "structure": {"origin_choice": 2, "cell": {"a": 4.062, "c": 8.369}, "sites": [["La", "2c", 0.25, 0.25, 0.349], ["Ti", "2a", 0.75, 0.25, 0], ["As", "2c", 0.25, 0.25, 0.788]], "relaxed_in": "r²SCAN", "starting_structure": "a calculated one from the Alexandria database"}, "ground_state": {"method": "r²SCAN", "program": "dft", "energy_above_hull_meV_per_atom": 140, "magnetic_order": "antiferromagnetic"}, "notes_on_the_results": {"notes": ["The anisotropy is not settled, since the spins' response to spin–orbit coupling could not be solved."]}, "run_times": {"this_calculation": ["r²SCAN single point with force-theorem magnetic anisotropy, stopped by an error, 2 runs (6 atoms, 405 k-points, spin-polarised): 81 to 86 s each on 16 vCPUs (Intel Xeon)."]}}